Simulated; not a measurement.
{"formula": "Pd5AuZn4", "space_group": "P4/mmm", "property": "orbital make-up of the electronic states", "method": {"name": "r²SCAN, with Löwdin's projections of the states", "program": "our DFT code", "known_error": "In our tests on 61 crystals, our DFT code and VASP agreed within 0.05 eV on a centre and 1 point on a share nine times in ten, but another choice of orbitals often changes a share by 10 to 60% of itself, and typically moves a centre by 0.1 eV, or by 0.3 for an early metal's d and 0.7 for a metal's p."}, "notes": ["Our DFT code projects the states on free atoms' orbitals, made orthogonal by Löwdin's method, and our own script averages over energy, so counts and shares are approximate.", "A shell's centre is the mean energy of the middle 80% of its filled states, over all its element's atoms, and its marks are the means around their 10% and 90% points. Its count includes its share of the bonds, so a formally empty shell has one too.", "In our tests against measurement (in arXiv:1505.05245 and arXiv:2007.11150), r²SCAN put the d states of Zn and Cd 1.6 to 3.2 eV too high.", "Energies are from the Fermi level, and states are counted down to −12 eV, or −17 for Zn 3d. A shell may have gaps between its marks, so its centre is a mean and needn't be a level. Weight in a distant band can pull a mark far out, and the centre too.", "Densities of states are of both spins, and are converged to about 5%, except beside narrow peaks and in dips. Those at the Fermi level are averaged over about 0.1 eV, so beside a steep edge they take in its tail.", "These states are calculated without spin–orbit coupling, which would split Au 5d."], "caution": "Some of these results are doubtful; see the notes after them.", "values": {"filled_shells": {"Pd 4d": {"electrons_per_atom": 9.6, "centre_eV": -3.14, "lower_mark_eV": -5.4, "upper_mark_eV": -1.6}, "Au 5d": {"electrons_per_atom": 9.8, "centre_eV": -4.01, "lower_mark_eV": -5.7, "upper_mark_eV": -1.6}, "Zn 3d": {"electrons_per_atom": 10.0, "centre_eV": -7.45, "lower_mark_eV": -7.8, "upper_mark_eV": -6.6}}, "states_at_the_fermi_level_per_eV_per_atom": 0.23, "mean_states_per_eV_per_atom_in_ranges_from_the_fermi_level": {"−1.5 to 0 eV": 0.47, "−0.3 to 0 eV": 0.24, "0 to 0.3 eV": 0.26, "0 to 1.5 eV": 0.29}, "shares_at_the_fermi_level_percent": {"Pd 4d": 28, "Au 5d": 5, "Zn 3d": 1, "the rest": 65}, "states_at_the_fermi_level_per_eV_per_atom_of_its_element": {"Pd 4d": 0.13, "Au 5d": 0.12, "Zn 3d": 0.006}}, "structure": {"cell": {"a": 2.916, "c": 16.891}, "sites": [["Pd", "1a", 0, 0, 0], ["Pd", "2g", 0, 0, 0.1942], ["Pd", "2g", 0, 0, 0.3838], ["Au", "1d", 0.5, 0.5, 0.5], ["Zn", "2h", 0.5, 0.5, 0.0974], ["Zn", "2h", 0.5, 0.5, 0.2921]], "relaxed_in": "r²SCAN", "starting_structure": "a calculated one from the Alexandria database"}, "ground_state": {"method": "r²SCAN", "program": "our DFT code", "energy_above_hull_meV_per_atom": 2, "magnetic_order": "none"}, "notes_on_the_results": {"notes": ["Within 1.5 eV of the Fermi level the density of states, per eV and atom and averaged over about 0.1 eV, is highest (1.04) at −1.30 eV. Within 1.5 eV of the Fermi level it is lowest (0.23) at the Fermi level.", "The rest of the states lies in shells that aren't named, such as most elements' outer s, or in no orbital, as between the atoms. At the Fermi level it is so large that the named shells are a poor description. Most metals' empty p shells aren't projected on, so their neighbours' counts and shares take in part of that weight."]}, "run_times": {"this_property": ["Our DFT code, r²SCAN single point with density of states (10 atoms, 432 k-points, 1,936-point k-mesh for the density of states): 22 s on 16 vCPUs (AMD EPYC)."]}}